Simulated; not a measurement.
{"formula": "NaTiO(AsO4)", "space_group": "P2_1/c", "property": "infrared spectrum", "method": {"name": "r²SCAN, from the harmonic vibrations at Γ and the Born charges", "program": "dft", "known_error": "In our tests of r²SCAN on 200 measured infrared and Raman lines of 41 crystals, half of the frequencies were within 1.6% and nine in ten within 7%, soft ones worst, but no intensity was compared with a measurement."}, "notes": ["By symmetry, the optical modes are 24Ag + 24Bg, seen in Raman spectra alone; and 23Au + 22Bu, seen in infrared spectra alone.", "Only a few kinds of bond are examined in naming a mode's motion, so it may also stretch others.", "The lines are at their harmonic, transverse frequencies. Stability away from Γ wasn't calculated. Intensities are areas, averaged over directions and for a mole of the formula as it's written. A relative one has the largest as 100, and is null where symmetry forbids the line. Brackets give the direction of the field that is absorbed. Only the main shares of the kinetic energy are given.", "The remaining notes are on the crystal's structure and ground state.", "In a wide-gap oxide of Ti, V, Nb, Ta, Mo or W, the gap in r²SCAN is typically 0 to 15% below the measured edge of absorption, by our tests."], "values": {"infrared_active_lines": 45, "strongest_line_cm-1": 601, "its_intensity_km_per_mol": 2253, "total_intensity_km_per_mol": 9029, "highest_polar_longitudinal_frequency_cm-1": 941, "lines": [{"frequency_cm-1": 77, "symmetry": "Bg", "relative_intensity": null, "raman_active": true, "kinetic_energy": "O 69%, As 21%"}, {"frequency_cm-1": 78, "symmetry": "Ag", "relative_intensity": null, "raman_active": true, "kinetic_energy": "Na 40%, O 30%, Ti 27%"}, {"frequency_cm-1": 93, "symmetry": "Au (∥ b)", "relative_intensity": 0, "raman_active": false, "kinetic_energy": "Na 85%"}, {"frequency_cm-1": 100, "symmetry": "Ag", "relative_intensity": null, "raman_active": true, "kinetic_energy": "O 41%, Na 39%, Ti 19%"}, {"frequency_cm-1": 104, "symmetry": "Bu (⊥ b)", "relative_intensity": 3, "raman_active": false, "kinetic_energy": "Na 84%"}, {"frequency_cm-1": 108, "symmetry": "Bg", "relative_intensity": null, "raman_active": true, "kinetic_energy": "Na 86%"}, {"frequency_cm-1": 119, "symmetry": "Ag", "relative_intensity": null, "raman_active": true, "kinetic_energy": "O 39%, Ti 21%, As 21%"}, {"frequency_cm-1": 132, "symmetry": "Au (∥ b)", "relative_intensity": 0, "raman_active": false, "kinetic_energy": "O 54%, As 37%"}, {"frequency_cm-1": 132, "symmetry": "Ag", "relative_intensity": null, "raman_active": true, "kinetic_energy": "O 44%, As 35%, Na 15%"}, {"frequency_cm-1": 137, "symmetry": "Bg", "relative_intensity": null, "raman_active": true, "kinetic_energy": "As 35%, O 32%, Ti 20%"}, {"frequency_cm-1": 141, "symmetry": "Ag", "relative_intensity": null, "raman_active": true, "kinetic_energy": "As 34%, Ti 24%, O 23%"}, {"frequency_cm-1": 142, "symmetry": "Au (∥ b)", "relative_intensity": 0, "raman_active": false, "kinetic_energy": "O 47%, Na 19%, As 19%"}, {"frequency_cm-1": 143, "symmetry": "Bg", "relative_intensity": null, "raman_active": true, "kinetic_energy": "O 63%, As 27%"}, {"frequency_cm-1": 147, "symmetry": "Ag", "relative_intensity": null, "raman_active": true, "kinetic_energy": "As 45%, O 42%"}, {"frequency_cm-1": 148, "symmetry": "Bu (⊥ b)", "relative_intensity": 0, "raman_active": false, "kinetic_energy": "O 37%, Ti 35%, Na 20%"}, {"frequency_cm-1": 149, "symmetry": "Au (∥ b)", "relative_intensity": 0, "raman_active": false, "kinetic_energy": "Na 43%, O 28%, As 16%"}, {"frequency_cm-1": 173, "symmetry": "Bu (⊥ b)", "relative_intensity": 5, "raman_active": false, "kinetic_energy": "Na 67%, O 23%"}, {"frequency_cm-1": 178, "symmetry": "Bg", "relative_intensity": null, "raman_active": true, "kinetic_energy": "Na 80%"}, {"frequency_cm-1": 183, "symmetry": "Ag", "relative_intensity": null, "raman_active": true, "kinetic_energy": "Na 60%, O 32%"}, {"frequency_cm-1": 187, "symmetry": "Bg", "relative_intensity": null, "raman_active": true, "kinetic_energy": "Na 40%, Ti 32%, O 16%"}, {"frequency_cm-1": 188, "symmetry": "Au (∥ b)", "relative_intensity": 0, "raman_active": false, "kinetic_energy": "Na 46%, O 32%, As 21%"}, {"frequency_cm-1": 189, "symmetry": "Bu (⊥ b)", "relative_intensity": 4, "raman_active": false, "kinetic_energy": "O 43%, Na 25%, As 20%"}, {"frequency_cm-1": 204, "symmetry": "Bu (⊥ b)", "relative_intensity": 6, "raman_active": false, "kinetic_energy": "O 56%, As 19%, Ti 16%"}, {"frequency_cm-1": 212, "symmetry": "Bg", "relative_intensity": null, "raman_active": true, "kinetic_energy": "O 53%, Ti 26%, As 18%"}, {"frequency_cm-1": 213, "symmetry": "Au (∥ b)", "relative_intensity": 0, "raman_active": false, "kinetic_energy": "O 57%, Na 28%"}, {"frequency_cm-1": 214, "symmetry": "Bu (⊥ b)", "relative_intensity": 4, "raman_active": false, "kinetic_energy": "O 63%, As 31%"}, {"frequency_cm-1": 214, "symmetry": "Ag", "relative_intensity": null, "raman_active": true, "kinetic_energy": "O 40%, Na 34%, As 18%"}, {"frequency_cm-1": 222, "symmetry": "Bg", "relative_intensity": null, "raman_active": true, "kinetic_energy": "As 45%, O 37%"}, {"frequency_cm-1": 229, "symmetry": "Au (∥ b)", "relative_intensity": 0, "raman_active": false, "kinetic_energy": "O 73%"}, {"frequency_cm-1": 230, "symmetry": "Ag", "relative_intensity": null, "raman_active": true, "kinetic_energy": "O 44%, Ti 36%"}, {"frequency_cm-1": 234, "symmetry": "Bu (⊥ b)", "relative_intensity": 8, "raman_active": false, "kinetic_energy": "O 43%, Ti 24%, Na 20%"}, {"frequency_cm-1": 236, "symmetry": "Bg", "relative_intensity": null, "raman_active": true, "kinetic_energy": "O 70%, Ti 24%"}, {"frequency_cm-1": 236, "symmetry": "Ag", "relative_intensity": null, "raman_active": true, "kinetic_energy": "O 37%, Ti 33%, Na 27%"}, {"frequency_cm-1": 247, "symmetry": "Bu (⊥ b)", "relative_intensity": 1, "raman_active": false, "kinetic_energy": "O 49%, Na 38%"}, {"frequency_cm-1": 249, "symmetry": "Ag", "relative_intensity": null, "raman_active": true, "kinetic_energy": "O 68%, Na 15%"}, {"frequency_cm-1": 255, "symmetry": "Au (∥ b)", "relative_intensity": 0, "raman_active": false, "kinetic_energy": "O 84%"}, {"frequency_cm-1": 258, "symmetry": "Au (∥ b)", "relative_intensity": 29, "raman_active": false, "kinetic_energy": "O 53%, Ti 41%"}, {"frequency_cm-1": 265, "symmetry": "Bu (⊥ b)", "relative_intensity": 34, "raman_active": false, "kinetic_energy": "O 75%, Ti 22%"}, {"frequency_cm-1": 272, "symmetry": "Bu (⊥ b)", "relative_intensity": 9, "raman_active": false, "kinetic_energy": "Ti 47%, O 40%"}, {"frequency_cm-1": 275, "symmetry": "Bg", "relative_intensity": null, "raman_active": true, "kinetic_energy": "O 65%, Na 20%"}, {"frequency_cm-1": 279, "symmetry": "Ag", "relative_intensity": null, "raman_active": true, "kinetic_energy": "O 53%, Ti 34%"}, {"frequency_cm-1": 283, "symmetry": "Au (∥ b)", "relative_intensity": 2, "raman_active": false, "kinetic_energy": "O 46%, Na 35%, Ti 16%"}, {"frequency_cm-1": 287, "symmetry": "Bg", "relative_intensity": null, "raman_active": true, "kinetic_energy": "O 69%"}, {"frequency_cm-1": 293, "symmetry": "Bu (⊥ b)", "relative_intensity": 17, "raman_active": false, "kinetic_energy": "O 66%, Ti 30%"}, {"frequency_cm-1": 307, "symmetry": "Ag", "relative_intensity": null, "raman_active": true, "kinetic_energy": "O 78%, Ti 15%"}, {"frequency_cm-1": 312, "symmetry": "Bu (⊥ b)", "relative_intensity": 2, "raman_active": false, "kinetic_energy": "O 96%"}, {"frequency_cm-1": 314, "symmetry": "Bg", "relative_intensity": null, "raman_active": true, "kinetic_energy": "O 80%"}, {"frequency_cm-1": 321, "symmetry": "Au (∥ b)", "relative_intensity": 7, "raman_active": false, "kinetic_energy": "Ti 54%, O 39%"}, {"frequency_cm-1": 326, "symmetry": "Bg", "relative_intensity": null, "raman_active": true, "kinetic_energy": "O 88%"}, {"frequency_cm-1": 327, "symmetry": "Au (∥ b)", "relative_intensity": 0, "raman_active": false, "kinetic_energy": "O 90%"}, {"frequency_cm-1": 348, "symmetry": "Ag", "relative_intensity": null, "raman_active": true, "kinetic_energy": "O 92%"}, {"frequency_cm-1": 357, "symmetry": "Au (∥ b)", "relative_intensity": 8, "raman_active": false, "kinetic_energy": "O 71%, Ti 24%"}, {"frequency_cm-1": 367, "symmetry": "Bu (⊥ b)", "relative_intensity": 10, "raman_active": false, "kinetic_energy": "O 84%"}, {"frequency_cm-1": 368, "symmetry": "Ag", "relative_intensity": null, "raman_active": true, "kinetic_energy": "O 92%"}, {"frequency_cm-1": 384, "symmetry": "Au (∥ b)", "relative_intensity": 4, "raman_active": false, "kinetic_energy": "O 76%, As 15%"}, {"frequency_cm-1": 388, "symmetry": "Bg", "relative_intensity": null, "raman_active": true, "kinetic_energy": "O 65%, Ti 33%"}, {"frequency_cm-1": 397, "symmetry": "Bu (⊥ b)", "relative_intensity": 7, "raman_active": false, "kinetic_energy": "O 59%, As 22%, Ti 18%"}, {"frequency_cm-1": 416, "symmetry": "Ag", "relative_intensity": null, "raman_active": true, "kinetic_energy": "O 93%"}, {"frequency_cm-1": 419, "symmetry": "Bg", "relative_intensity": null, "raman_active": true, "kinetic_energy": "O 67%, Ti 31%", "motion": "stretches Ti–O"}, {"frequency_cm-1": 432, "symmetry": "Au (∥ b)", "relative_intensity": 6, "raman_active": false, "kinetic_energy": "O 75%, Ti 17%", "motion": "stretches Ti–O"}, {"frequency_cm-1": 438, "symmetry": "Bg", "relative_intensity": null, "raman_active": true, "kinetic_energy": "O 73%"}, {"frequency_cm-1": 443, "symmetry": "Bg", "relative_intensity": null, "raman_active": true, "kinetic_energy": "O 75%, As 19%"}, {"frequency_cm-1": 447, "symmetry": "Au (∥ b)", "relative_intensity": 2, "raman_active": false, "kinetic_energy": "O 71%, Ti 17%"}, {"frequency_cm-1": 455, "symmetry": "Ag", "relative_intensity": null, "raman_active": true, "kinetic_energy": "O 78%"}, {"frequency_cm-1": 458, "symmetry": "Bu (⊥ b)", "relative_intensity": 1, "raman_active": false, "kinetic_energy": "O 84%"}, {"frequency_cm-1": 459, "symmetry": "Ag", "relative_intensity": null, "raman_active": true, "kinetic_energy": "O 64%, As 20%, Ti 15%"}, {"frequency_cm-1": 470, "symmetry": "Bu (⊥ b)", "relative_intensity": 5, "raman_active": false, "kinetic_energy": "O 97%"}, {"frequency_cm-1": 471, "symmetry": "Bg", "relative_intensity": null, "raman_active": true, "kinetic_energy": "O 73%, Ti 17%"}, {"frequency_cm-1": 471, "symmetry": "Au (∥ b)", "relative_intensity": 0, "raman_active": false, "kinetic_energy": "O 79%, As 18%"}, {"frequency_cm-1": 484, "symmetry": "Bu (⊥ b)", "relative_intensity": 7, "raman_active": false, "kinetic_energy": "O 71%, As 16%", "motion": "stretches Ti–O"}, {"frequency_cm-1": 489, "symmetry": "Ag", "relative_intensity": null, "raman_active": true, "kinetic_energy": "O 78%", "motion": "stretches Ti–O"}, {"frequency_cm-1": 502, "symmetry": "Au (∥ b)", "relative_intensity": 0, "raman_active": false, "kinetic_energy": "O 58%, Ti 39%", "motion": "stretches Ti–O"}, {"frequency_cm-1": 521, "symmetry": "Bg", "relative_intensity": null, "raman_active": true, "kinetic_energy": "O 63%, Ti 31%", "motion": "stretches Ti–O"}, {"frequency_cm-1": 601, "symmetry": "Bu (⊥ b)", "relative_intensity": 100, "raman_active": false, "kinetic_energy": "O 89%", "motion": "stretches Ti–O"}, {"frequency_cm-1": 602, "symmetry": "Ag", "relative_intensity": null, "raman_active": true, "kinetic_energy": "O 88%", "motion": "stretches Ti–O"}, {"frequency_cm-1": 767, "symmetry": "Bu (⊥ b)", "relative_intensity": 39, "raman_active": false, "kinetic_energy": "O 80%, As 19%", "motion": "stretches As–O"}, {"frequency_cm-1": 775, "symmetry": "Au (∥ b)", "relative_intensity": 41, "raman_active": false, "kinetic_energy": "O 80%, As 18%", "motion": "stretches As–O"}, {"frequency_cm-1": 785, "symmetry": "Ag", "relative_intensity": null, "raman_active": true, "kinetic_energy": "O 81%, As 18%", "motion": "stretches As–O"}, {"frequency_cm-1": 786, "symmetry": "Bg", "relative_intensity": null, "raman_active": true, "kinetic_energy": "O 82%, As 17%", "motion": "stretches As–O"}, {"frequency_cm-1": 795, "symmetry": "Bg", "relative_intensity": null, "raman_active": true, "kinetic_energy": "O 80%", "motion": "stretches As–O"}, {"frequency_cm-1": 797, "symmetry": "Au (∥ b)", "relative_intensity": 3, "raman_active": false, "kinetic_energy": "O 78%", "motion": "stretches As–O and Ti–O"}, {"frequency_cm-1": 800, "symmetry": "Ag", "relative_intensity": null, "raman_active": true, "kinetic_energy": "O 84%, As 16%", "motion": "stretches As–O"}, {"frequency_cm-1": 806, "symmetry": "Au (∥ b)", "relative_intensity": 2, "raman_active": false, "kinetic_energy": "O 84%", "motion": "stretches As–O"}, {"frequency_cm-1": 806, "symmetry": "Ag", "relative_intensity": null, "raman_active": true, "kinetic_energy": "O 82%, As 18%", "motion": "stretches As–O"}, {"frequency_cm-1": 809, "symmetry": "Bu (⊥ b)", "relative_intensity": 29, "raman_active": false, "kinetic_energy": "O 84%, As 16%", "motion": "stretches As–O"}, {"frequency_cm-1": 819, "symmetry": "Bg", "relative_intensity": null, "raman_active": true, "kinetic_energy": "O 80%", "motion": "stretches As–O"}, {"frequency_cm-1": 857, "symmetry": "Bu (⊥ b)", "relative_intensity": 0, "raman_active": false, "kinetic_energy": "O 98%", "motion": "stretches As–O"}, {"frequency_cm-1": 870, "symmetry": "Au (∥ b)", "relative_intensity": 1, "raman_active": false, "kinetic_energy": "O 97%", "motion": "stretches As–O and Ti–O"}, {"frequency_cm-1": 876, "symmetry": "Bg", "relative_intensity": null, "raman_active": true, "kinetic_energy": "O 94%", "motion": "stretches As–O and Ti–O"}, {"frequency_cm-1": 887, "symmetry": "Ag", "relative_intensity": null, "raman_active": true, "kinetic_energy": "O 99%", "motion": "stretches As–O and Ti–O"}, {"frequency_cm-1": 924, "symmetry": "Bu (⊥ b)", "relative_intensity": 0, "raman_active": false, "kinetic_energy": "O 85%, As 15%", "motion": "stretches As–O"}, {"frequency_cm-1": 940, "symmetry": "Au (∥ b)", "relative_intensity": 0, "raman_active": false, "kinetic_energy": "O 88%", "motion": "stretches Ti–O"}, {"frequency_cm-1": 950, "symmetry": "Bg", "relative_intensity": null, "raman_active": true, "kinetic_energy": "O 87%", "motion": "stretches Ti–O"}]}, "structure": {"cell": {"a": 6.716, "b": 8.779, "c": 7.192, "beta": 114.54}, "sites": [["Na", "4e", 0.2474, 0.075, 0.2367], ["Ti", "4e", 0.2523, 0.7434, 0.9829], ["As", "4e", 0.2495, 0.0678, 0.7486], ["O", "4e", 0.0563, 0.1827, 0.5813], ["O", "4e", 0.1507, 0.5408, 0.3858], ["O", "4e", 0.2502, 0.6856, 0.7511], ["O", "4e", 0.3562, 0.5381, 0.1162], ["O", "4e", 0.4355, 0.1878, 0.913]], "relaxed_in": "r²SCAN", "starting_structure": "a calculated one from the Materials Project"}, "ground_state": {"method": "r²SCAN", "program": "dft", "energy_above_hull_meV_per_atom": 0, "magnetic_order": "none"}, "notes_on_the_results": {"notes": ["The Born charges, as means over directions and each element's atoms, are 1.14 for Na, 5.69 for Ti, 4.02 for As and −2.17 for O. A line's dipole needn't follow from the mean Born charges, since their principal values run from 4.03 to 7.31 for Ti and from −5.69 to −1.09 for O."]}, "run_times": {"this_property": ["r²SCAN DFPT Γ-point phonons, permittivity and Born charges with their ground state (32 atoms, 24 k-points, further k-points of its own for the field's response): 92 s on 16 vCPUs (AMD EPYC)."]}}